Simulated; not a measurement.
{"formula": "Cd2ZnO3", "space_group": "Imm2", "property": "orbital make-up of the electronic states", "method": {"name": "r²SCAN, with Löwdin's projections of the states", "program": "our DFT code", "known_error": "In our tests on 61 crystals, our DFT code and VASP agreed within 0.05 eV on a centre and 1 point on a share nine times in ten, but another choice of orbitals often changes a share by 10 to 60% of itself, and typically moves a centre by 0.1 eV, or by 0.3 for an early metal's d and 0.7 for a metal's p."}, "notes": ["Our DFT code projects the states on free atoms' orbitals, made orthogonal by Löwdin's method, and our own script averages over energy, so counts and shares are approximate.", "A shell's centre is the mean energy of the middle 80% of its filled states, over all its element's atoms, and its marks are the means around their 10% and 90% points. Its count includes its share of the bonds, so a formally empty shell has one too.", "What a shell has below the lowest energy that is counted, as in the 2s bands of N, O and F, is left out, so its count can be short.", "In our tests against measurement (in arXiv:1505.05245 and arXiv:2007.11150), r²SCAN put the d states of Zn and Cd 1.6 to 3.2 eV too high.", "Energies are from the valence-band top, and states are counted down to −12 eV, or −17 for Cd 4d and Zn 3d. A shell may have gaps between its marks, so its centre is a mean and needn't be a level. Weight in a distant band can pull a mark far out, and the centre too.", "The shares of the highest filled and the lowest empty state are means over any states that are degenerate with them. Those within 0.3 eV can differ, since a flatter band nearby can outweigh that state.", "The remaining notes are on the crystal's structure and ground state.", "The gap of an oxide of Zn, Cd, In or tetravalent Sn in r²SCAN is often half the real one."], "caution": "Some of these results are doubtful; see the notes after them.", "structure": {"cell": {"a": 3.421, "b": 10.412, "c": 4.925}, "sites": [["Cd", "4d", 0, 0.3368, 0], ["Zn", "2a", 0, 0, 0.0044], ["O", "2b", 0, 0.5, 0.7156], ["O", "4d", 0, 0.1548, 0.7772]], "relaxed_in": "r²SCAN", "starting_structure": "a calculated one from the Alexandria database"}, "values": {"filled_shells": {"Cd 4d": {"electrons_per_atom": 9.9, "centre_eV": -6.77, "lower_mark_eV": -7.2, "upper_mark_eV": -5.1}, "Zn 3d": {"electrons_per_atom": 9.9, "centre_eV": -4.42, "lower_mark_eV": -5.1, "upper_mark_eV": -2.0}, "O 2p": {"electrons_per_atom": 5.3, "centre_eV": -2.34, "lower_mark_eV": -5.9, "upper_mark_eV": -0.6}}, "shares_within_0.3_eV_of_the_valence_band_top_percent": {"O 2p": 81, "Zn 3d": 10, "Cd 4d": 8, "the rest": 2}, "shares_within_0.3_eV_of_the_conduction_band_bottom_percent": {"O 2p": 22, "Zn 3d": 2, "Cd 4d": 1, "the rest": 75}, "shares_of_the_highest_filled_state_percent": {"O 2p": 81, "Zn 3d": 10, "Cd 4d": 8, "the rest": 1}, "shares_of_the_lowest_empty_state_percent": {"O 2p": 2, "the rest": 97}}, "ground_state": {"method": "r²SCAN", "program": "our DFT code", "energy_above_hull_meV_per_atom": 77, "magnetic_order": "none"}, "notes_on_the_results": {"notes": ["The rest of the states lies in shells that aren't named, such as most elements' outer s, or in no orbital, as between the atoms. At the conduction-band bottom it is so large that the named shells are a poor description. Most metals' empty p shells aren't projected on, so their neighbours' counts and shares take in part of that weight."]}, "run_times": {"this_property": ["Our DFT code, r²SCAN single point with density of states (6 atoms, 9×9×9 k-mesh, 17×17×17 k-mesh for the density of states): 13 s on 16 vCPUs (AMD EPYC)."]}}